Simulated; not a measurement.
{"formula": "K2BaCaSb2", "space_group": "Pmc2_1", "property": "refractive index and optical absorption", "method": {"name": "r²SCAN+rVV10 by independent particles, moved to HSE06's gap, without excitons, local fields, phonons or spin–orbit coupling", "program": "dft", "known_error": "In our tests on 54 crystals with direct gaps over 1.2 eV, it missed the refractive index measured below the gap by 3% on average, while Abbe numbers were about a quarter too high, and absorption near the edge was often only half the measured."}, "notes": ["If p, d or f levels of Sb form a band edge, spin–orbit coupling mixes them, which can shrink the spread between polarisations.", "The onsets share the error of HSE06's gap. In our tests on 150 semiconductors to which it gave 1 to 4 eV, HSE06 missed the measured gap by 0.3 eV on average, and was up to about 1 eV too narrow in ionic ones.", "The remaining notes are on the crystal's structure and ground state.", "The gap in r²SCAN+rVV10 is typically 20 to 30% too narrow, by our tests.", "With spin–orbit coupling a gap in r²SCAN+rVV10 is usually too narrow, so it needn't be nearer the real one than the gap without."], "caution": "Some of these results are doubtful; see the notes after them.", "values": {"refractive_index_at_long_wavelengths": 2.65, "electronic_permittivity": 7.0, "refractive_index_at_589_nm": 3.36, "refractive_index_at_589_nm_by_polarisation": {"along a": 3.43, "along b": 3.29, "along c": 3.36}, "birefringence_at_long_wavelengths": 0.061, "birefringence_at_589_nm": 0.14, "abbe_number": null, "onset_of_direct_absorption_at_1_per_μm_eV": 1.85, "onset_above_band_gap_eV": 0.08, "onset_of_direct_absorption_at_10_per_μm_eV": 2.36, "direct_absorption_at_589_nm_per_μm": 4.2, "efficiency_of_an_ideal_solar_cell_0.5_μm_thick_by_direct_absorption_percent": 24.8}, "structure": {"cell": {"a": 5.302, "b": 10.069, "c": 8.64}, "sites": [["K", "2a", 0, 0.1587, 0], ["K", "2b", 0.5, 0.0799, 0.3129], ["Ba", "2a", 0, 0.4434, 0.343], ["Ca", "2b", 0.5, 0.3155, 0.6909], ["Sb", "2a", 0, 0.1758, 0.5961], ["Sb", "2b", 0.5, 0.3864, 0.0562]], "relaxed_in": "r²SCAN+rVV10", "starting_structure": "a guess, made by putting other elements into another crystal's structure, and relaxing or resizing it with learned potentials"}, "ground_state": {"method": "r²SCAN+rVV10", "program": "dft", "energy_above_hull_meV_per_atom": 0, "magnetic_order": "none"}, "notes_on_the_results": {"notes": ["Every transition is moved up by 0.17 eV, which makes the least direct gap 1.79 eV, as in HSE06. That is also its band gap, to within 0.02 eV.", "The transition across r²SCAN+rVV10's least direct gap, at Γ, is allowed: its Kane energy 2|p|²/m is 1.48 eV, as a mean over polarisations (0.00 along a, 0.00 along b and 4.5 along c).", "Some polarisation reaches 1 per μm at 1.80 eV, and at 2.24 eV all of them do, a spread of 0.44 eV. By axis, it is first reached at 1.89 eV along a, 2.24 eV along b and 1.80 eV along c.", "Up to 9 eV, the mean ε₂, smoothed by 0.1 eV, has a peak of 12 at 3.0 eV.", "Light of 589 nm lies above the direct gap, so the index there is the real part of a complex one, which we haven't tested and which can change fast with the wavelength. The mean index rises by 0.8137 from 656 to 486 nm, for an Abbe number of 2.9, which doesn't count, since the crystal absorbs at or near those wavelengths.", "Sunlight (AM1.5G) offers 20.3 mA/cm² above the band gap of 1.78 eV, of which a film 500 nm thick on a mirror, with no reflection at its front, absorbs 18.3. With only the radiative loss of a perfect absorber with that gap, a film's efficiency would be 24.8%.", "Spin–orbit coupling, which is left out, narrows the least direct gap by 0.13 eV, and may move the onsets by as much."]}, "run_times": {"this_property": ["HSE06 single point with band energies (12 atoms, 45 k-points, bands at 10 k-points): 62 s on 32 vCPUs (Intel Xeon).", "r²SCAN+rVV10 single point with independent-particle optics (12 atoms, 54 k-points, 166 bands, k·p interpolation between the k-points): 2.6 min on 4 vCPUs (Intel Xeon).", "r²SCAN+rVV10 single point with independent-particle optics (12 atoms, 54 k-points, 1 k-point for the optics, 46 empty bands): 95 s on 4 vCPUs (Intel Xeon).", "Together these used 50 vCPU-minutes."]}}